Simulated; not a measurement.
{"formula": "Ca(HSeO3)2·H2O", "space_group": "P-1", "property": "electric field gradients and quadrupole couplings", "method": {"name": "r²SCAN", "program": "dft", "known_error": "In our tests on 74 crystals, 83 quadrupole couplings of various elements lay typically 10% from the measured ones, and within 25% four times in five, though small ones can be far off."}, "notes": ["The gradients are for atoms at rest. Vzz is the tensor's principal value of largest size. A coupling is the size of eQVzz/h, for the isotope's tabulated quadrupole moment Q (Stone, IAEA, INDC(NDS)-0833, 2021). A site's number counts its element's sites in the structure's order.", "Our tests had no ²H. Where water or a CH₃, NH₃ or NH₄ group turns, a measured coupling is an average, and can be far smaller.", "The remaining notes are on the crystal's structure and ground state.", "The gap in r²SCAN is typically 20 to 30% too narrow, by our tests."], "caution": "Some of these results are doubtful; see the notes after them.", "structure": {"cell": {"a": 6.736, "b": 6.946, "c": 7.387, "alpha": 71.78, "beta": 89.44, "gamma": 88.43}, "sites": [["Ca", "2i", 0.1213, 0.2724, 0.4255], ["H", "2i", 0.0139, 0.0438, 0.1546], ["H", "2i", 0.2937, 0.7116, 0.0133], ["H", "2i", 0.3266, 0.9308, 0.8831], ["H", "2i", 0.4658, 0.7404, 0.763], ["Se", "2i", 0.1364, 0.3204, 0.9001], ["Se", "2i", 0.3438, 0.7529, 0.4617], ["O", "2i", 0.0938, 0.579, 0.1493], ["O", "2i", 0.1076, 0.1573, 0.1414], ["O", "2i", 0.1442, 0.1429, 0.7859], ["O", "2i", 0.1904, 0.9155, 0.5214], ["O", "2i", 0.2079, 0.5442, 0.543], ["O", "2i", 0.3953, 0.7989, 0.9346], ["O", "2i", 0.4731, 0.2894, 0.3549]], "relaxed_in": "r²SCAN", "starting_structure": "a calculated one from the Materials Project"}, "values": {"sites": {"Ca": {"Vzz_1e21_V_per_m2": -1.95, "asymmetry": 0.06, "isotope": "43Ca", "quadrupole_coupling_size_MHz": 1.92, "highest_NQR_line_MHz": 0.412}, "H1": {"Vzz_1e21_V_per_m2": 2.67, "asymmetry": 0.14, "isotope": "2H", "quadrupole_coupling_size_MHz": 0.184, "highest_NQR_line_MHz": 0.145}, "H2": {"Vzz_1e21_V_per_m2": 3.28, "asymmetry": 0.13, "isotope": "2H", "quadrupole_coupling_size_MHz": 0.227, "highest_NQR_line_MHz": 0.177}, "H3": {"Vzz_1e21_V_per_m2": 3.48, "asymmetry": 0.13, "isotope": "2H", "quadrupole_coupling_size_MHz": 0.24, "highest_NQR_line_MHz": 0.188}, "H4": {"Vzz_1e21_V_per_m2": 1.8, "asymmetry": 0.15, "isotope": "2H", "quadrupole_coupling_size_MHz": 0.125, "highest_NQR_line_MHz": 0.098}, "Se1": {"Vzz_1e21_V_per_m2": -40.5, "asymmetry": 0.45}, "Se2": {"Vzz_1e21_V_per_m2": -38.3, "asymmetry": 0.37}, "O1": {"Vzz_1e21_V_per_m2": 14.4, "asymmetry": 0.22, "Vzz_axis": "towards a neighbouring Se", "isotope": "17O", "quadrupole_coupling_size_MHz": 8.91, "highest_NQR_line_MHz": 2.65}, "O2": {"Vzz_1e21_V_per_m2": -12.7, "asymmetry": 0.99, "isotope": "17O", "quadrupole_coupling_size_MHz": 7.87, "highest_NQR_line_MHz": 2.09}, "O3": {"Vzz_1e21_V_per_m2": 14.0, "asymmetry": 0.08, "Vzz_axis": "towards a neighbouring Se", "isotope": "17O", "quadrupole_coupling_size_MHz": 8.65, "highest_NQR_line_MHz": 2.59}, "O4": {"Vzz_1e21_V_per_m2": 14.4, "asymmetry": 0.16, "Vzz_axis": "towards a neighbouring Se", "isotope": "17O", "quadrupole_coupling_size_MHz": 8.91, "highest_NQR_line_MHz": 2.66}, "O5": {"Vzz_1e21_V_per_m2": 13.9, "asymmetry": 0.15, "Vzz_axis": "towards a neighbouring Se", "isotope": "17O", "quadrupole_coupling_size_MHz": 8.58, "highest_NQR_line_MHz": 2.56}, "O6": {"Vzz_1e21_V_per_m2": -12.9, "asymmetry": 0.79, "Vzz_axis": "at 84° to the line to its nearest atom, an H", "isotope": "17O", "quadrupole_coupling_size_MHz": 7.97, "highest_NQR_line_MHz": 2.18}, "O7": {"Vzz_1e21_V_per_m2": 12.2, "asymmetry": 0.91, "Vzz_axis": "at 50° to the line to its nearest atom, an H", "isotope": "17O", "quadrupole_coupling_size_MHz": 7.58, "highest_NQR_line_MHz": 2.03}}}, "ground_state": {"method": "r²SCAN", "program": "dft", "energy_above_hull_meV_per_atom": 0, "magnetic_order": "none"}, "notes_on_the_results": {"notes": ["By Löwdin's projections, O1's p orbital along the axis of Vzz holds 1.40 electrons, and the two across it 1.79 each on average; O3's p orbital along the axis of Vzz holds 1.39 electrons, and the two across it 1.79 each on average; O4's p orbital along the axis of Vzz holds 1.39 electrons, and the two across it 1.79 each on average. These counts move charge from anions to cations, so they compare only between sites with like neighbours, and to about 0.03 electron. In our tests such counts followed large changes of a gradient, but not always those of about 10%.", "Where the asymmetry is near 1, Vzz's sign and axis say little."]}, "run_times": {"this_property": ["r²SCAN single point with electric field gradients (28 atoms, 120 k-points): 12 s on 16 vCPUs (AMD EPYC).", "r²SCAN single point (28 atoms, 120 k-points): 21 s on 16 vCPUs (AMD EPYC).", "Together these used 8.8 vCPU-minutes."]}}